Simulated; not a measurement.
{"formula": "MgWO4", "space_group": "P2/c", "property": "large polarons", "method": {"name": "r²SCAN, by Fröhlich's model and Feynman's solution of it, from the band masses, the Born charges and the vibrations at Γ", "program": "dft", "known_error": "In our tests on six simple semiconductors and halides, the electrons' coupling lay within 20% of the value that follows from measurements in five (listed by Devreese, arXiv:cond-mat/0004497) and was half of it in CuCl (whose measured phonon we took from memory), and holes, edges of d or f bands and compounds of Pb, Bi or Po weren't tested."}, "notes": ["Spin–orbit coupling is left out. Where an edge is made of the levels of W, other than s levels, it can change that carrier's mass severalfold, and the other values change with the mass.", "Masses are in electron masses, at the polar phonons' energy from each band edge, and α is the Fröhlich coupling. The model leaves out short-range forces, which can trap a carrier whatever its α.", "Here k is in the reciprocal vectors of the cell that is given.", "The remaining notes are on the crystal's structure and ground state.", "A crystal with this formula and space group has been made, but this one began from another, predicted structure, and needn't have the same arrangement of atoms.", "In a wide-gap oxide of Ti, V, Nb, Ta, Mo or W, the gap in r²SCAN is typically 0 to 15% below the measured edge of absorption, by our tests."], "caution": "Some of these results are doubtful; see the notes after them.", "values": {"electron_frohlich_coupling": 3.14, "electron_polaron_binding_meV": 274, "electron_polaron_mass_m_e": 4.8, "hole_frohlich_coupling": 3.33, "hole_polaron_binding_meV": 291, "hole_polaron_mass_m_e": 5.9, "mean_longitudinal_polar_phonon_meV": 83}, "structure": {"cell": {"a": 5.428, "b": 5.452, "c": 5.526, "beta": 116.69}, "sites": [["Mg", "2e", 0, 0.1315, 0.25], ["W", "2f", 0.5, 0.6497, 0.25], ["O", "4g", 0.222, 0.1359, 0.6739], ["O", "4g", 0.3104, 0.3854, 0.349]], "relaxed_in": "r²SCAN", "starting_structure": "a calculated one from the Alexandria database"}, "ground_state": {"method": "r²SCAN", "program": "dft", "energy_above_hull_meV_per_atom": 51, "magnetic_order": "none"}, "notes_on_the_results": {"notes": ["ε∞ is 3.84 and ε₀ is 10.5, and 1/ε∞ − 1/ε₀, as a mean over directions, is 0.164. The longitudinal polar modes that screen most lie between 52 and 113 meV.", "Electrons, at a point near k = (0.19, 0.5, −0.23): the conductivity mass is 2.4, and α uses ⟨√m⟩² = 2.2. Summed over the polar modes, α is 3.14, and with a mean phonon of 83 meV the length √(ħ/2mω) is 4.6 Å. The polaron is bound by 274 meV, and its mass is 4.8. So heavy a carrier, with so short a length, may really be a small polaron, which this model doesn't describe.", "Holes, at Γ: the conductivity mass is 2.8, and α uses ⟨√m⟩² = 2.5. Summed over the polar modes, α is 3.33, and with a mean phonon of 83 meV the length √(ħ/2mω) is 4.3 Å. The polaron is bound by 291 meV, and its mass is 5.9. So heavy a carrier, with so short a length, may really be a small polaron, which this model doesn't describe. Another valley at a point near k = (0.02, 0, 0.46), 0.11 eV further from the gap, is left out.", "Each band within 0.12 eV of an edge is calculated out to 0.4 Å⁻¹ from it, and interpolated smoothly between the calculated directions. The conductivity mass is from the carriers' mean squared speed in those bands, by Boltzmann's weights. Their kT is set to two fifths of the phonons' energy, so that a parabolic band's current would be carried at that energy.", "For the coupling and the range of masses, a band is taken as a parabola in each direction, which understates α and the polaron's mass where it flattens further out. Where it doesn't reach the phonons' energy, the parabola is fitted where it comes nearest to that, and is rough. In the coupling, a split-off band counts by its Boltzmann factor at 300 K, or is left out if it's over 0.04 eV away and flat in some direction. A polaron's mass is the conductivity mass times the factor that Feynman's whole solution gives for the ellipsoid that best fits its band.", "The remaining notes are on the crystal's structure and ground state.", "The crystal lies 51 meV per atom above another structure of this formula, a measured one (COD 9013903) in space group P2/c too but 10% smaller in volume."]}, "run_times": {"this_property": ["r²SCAN DFPT Γ-point phonons, permittivity and Born charges with their ground state (12 atoms, 72 k-points, further k-points of its own for the field's response): 21 s on 16 vCPUs (AMD EPYC).", "r²SCAN single point with band energies (12 atoms, 72 k-points, bands at 393 k-points): 11 s on 16 vCPUs (AMD EPYC).", "r²SCAN single point with band energies, 5 runs (12 atoms, 72 k-points): from 9 s (bands at 1 k-point) to 18 s (bands at 105 k-points) on 4 vCPUs (AMD EPYC), summing to 58 s.", "Together these used 12 vCPU-minutes."]}}